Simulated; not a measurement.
{"formula": "NbCoRhCu", "space_group": "F-43m", "property": "Bader charges", "method": {"name": "r²SCAN, with Bader's analysis of the density", "program": "our DFT code", "known_error": "In our tests on over 100 crystals, our DFT code's and VASP's mean charges of an element differed by 0.01 e in the median, and by about 0.3 e at most, in perchlorates, where our DFT code's match a calculation with all the electrons."}, "notes": ["A Bader charge is not an oxidation state: in a salt it's usually smaller, and in an alloy it also counts how the atoms share the space.", "Our own script averages the atoms' charges, and gives any maximum of the density on a bond between two like atoms of a non-metal or metalloid to those atoms.", "Electrons between the atoms, as in an electride, count as an atom's unless the density has a maximum there.", "The remaining notes are on the crystal's structure and ground state.", "r²SCAN puts the magnetic metals Cr, Fe and Co too low in energy beside many of their compounds, so one that has been made can seem unstable, most of all where that element is among its competing phases.", "r²SCAN can give a metal moments that are too large, or that the real one lacks, and can choose the wrong order."], "caution": "The crystal's structure or ground state is in some doubt; see the notes after the results.", "structure": {"cell": {"a": 6.003}, "sites": [["Nb", "4a", 0, 0, 0], ["Co", "4c", 0.25, 0.25, 0.25], ["Rh", "4d", 0.75, 0.75, 0.75], ["Cu", "4b", 0.5, 0.5, 0.5]], "relaxed_in": "r²SCAN", "starting_structure": "a calculated one from the Alexandria database"}, "values": {"mean_charges_e": {"Nb": 1.29, "Co": -0.24, "Rh": -0.94, "Cu": -0.11}, "mean_basin_volumes_Å3": {"Nb": 12.7, "Co": 12.6, "Rh": 17.0, "Cu": 11.7}}, "ground_state": {"method": "r²SCAN", "program": "our DFT code", "energy_above_hull_meV_per_atom": 65, "magnetic_order": "antiferromagnetic"}, "notes_on_the_results": {"notes": ["The remaining notes are on the crystal's structure and ground state.", "In its magnetic order, a distortion strains the crystal by up to 2.6%, which is averaged out in the structure that is given."]}, "run_times": {"this_property": ["Our DFT code, r²SCAN single point with Bader charges (8 atoms, 810 k-points, spin-polarised): 86 s on 4 vCPUs (AMD EPYC)."]}}